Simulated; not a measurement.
{"formula": "TlMnZrF7", "space_group": "Cmcm", "property": "magnetic ordering temperature, exchange couplings and magnons", "method": {"name": "r²SCAN+U (U = 1.7 eV on Mn) fit to collinear orders' energies, with a classical Monte Carlo", "program": "The DFT code and UppASD 6.0.2", "known_error": "On oxides and fluorides with a U it was mostly too low, and came within a quarter of the measured ordering temperature for 7 of 9 in our first test but only 1 of 11 in a second, where it gave 0.1 to 2 times the measured one, and it was far too high for a ferromagnetic iodide."}, "notes": ["These values belong to the calculated collinear order, which may well not be the real one, and another order would have others.", "The couplings are from the energies of collinear orders, with the relaxed crystal held. 15 runs were made, in cells of up to 40 atoms. The k-meshes have 16 to 45 points.", "The model leaves out anisotropy, which can hold a collinear order against a small gain.", "The Curie–Weiss temperature is much rougher than an ordering temperature, and can have the wrong sign where couplings compete.", "A coupling's neighbours are the number of such pairs that an atom of its first site has, on average.", "With the same couplings, quantum spins S would have mean-field and Curie–Weiss temperatures (S + 1)/S times as large as these classical ones.", "With a U the couplings and magnons may still be too strong. Classical spins order too low, which can hide that in the temperature.", "The values leave out spin–orbit coupling.", "The remaining notes are on the crystal's structure and ground state.", "A measured crystal that otherwise matches it is reported with a distortion to a lower symmetry, which the calculated one lacks.", "In our tests on five chlorides and bromides, the gap in r²SCAN with a U was up to 1.5 eV too narrow. We have tested no fluoride, whose gap may be several eV too narrow.", "With spin–orbit coupling a gap in r²SCAN+U is usually too narrow, so it needn't be nearer the real one than the gap without.", "r²SCAN+U can choose the wrong magnetic order, or give one to a crystal that really has none."], "caution": "Some of these results are doubtful; see the notes after them.", "values": {"neel_temperature_K": 0.71, "mean_field_temperature_K": 1.6, "curie_weiss_temperature_K": -2.1, "model_keeps_the_order": false, "magnon_bandwidth_meV": null, "mean_spins_with_what_they_induce_μB": {"Mn": 5.0}, "chief_couplings": [{"pair": "Mn–Mn", "distance_Å": 5.48, "neighbours": 4, "spins": "half opposed", "J_meV": -0.01}, {"pair": "Mn–Mn", "distance_Å": 5.9, "neighbours": 2, "spins": "half opposed", "J_meV": -0.03}, {"pair": "Mn–Mn", "distance_Å": 6.42, "neighbours": 4, "spins": "half opposed", "J_meV": -0.01}, {"pair": "Mn–Mn", "distance_Å": 6.68, "neighbours": 2, "spins": "opposed", "J_meV": -0.09}, {"pair": "Mn–Mn", "distance_Å": 7.93, "neighbours": 2, "spins": "half opposed", "J_meV": 0.0}, {"pair": "Mn–Mn", "distance_Å": 8.3, "neighbours": 2, "spins": "opposed", "J_meV": -0.12}]}, "structure": {"cell": {"a": 6.679, "b": 10.962, "c": 8.299}, "sites": [["Tl", "4a", 0, 0, 0], ["Mn", "4c", 0, 0.3084, 0.25], ["Zr", "4c", 0, 0.6908, 0.25], ["F", "4c", 0, 0.5046, 0.25], ["F", "8f", 0, 0.2999, 0.506], ["F", "8g", 0.1828, 0.848, 0.25], ["F", "8g", 0.198, 0.1416, 0.25]], "relaxed_in": "r²SCAN+U (U = 1.7 eV on Mn)", "starting_structure": "a measured one from the Crystallography Open Database"}, "ground_state": {"method": "r²SCAN+U", "program": "dft", "energy_above_hull_meV_per_atom": 0, "magnetic_order": "antiferromagnetic", "kind_of_order_is_decided_in_this_method": false}, "notes_on_the_results": {"notes": ["They are fitted to E = −Σ J e·e over pairs of unit vectors, so a positive J favours parallel spins. There are 6 couplings, out to 8.3 Å, which take in those of longer bonds. The fit misses the energies by 0.00 meV per spin, where those energies span 0.48 meV per spin.", "All of one atom's couplings add up to: Mn +0.42 meV. In such a sum each counts as positive where it favours this order. In the model, parallel spins lie 0.48 meV per spin above this order, with the structure held.", "Cooled in UppASD, the model ends in a spiral or canted state, under 0.01 meV per spin below this order. That gain is 0.5% of the cooled state's energy. In that state the Mn–Mn pairs at 5.90 Å that are parallel in this order have a mean cosine of −0.08, and the Mn–Mn pairs at 5.90 Å that are opposed in this order have a mean cosine of −0.02.", "In a classical Monte Carlo (UppASD) the cooled state orders at 0.71 K, against 1.6 K in mean field. That state isn't the collinear order that was calculated, but is nearly level with it and has no net moment either, so its temperatures are taken for the crystal's. In one direction its order has next to no stiffness, since its layers or chains are hardly coupled or since couplings cancel, and a lone layer or chain of such spins never quite orders. So the Monte Carlo's figure is only an estimate: the temperature at which the order spreads across the finite sample that was simulated, or across one of its layers. Whether and where the real crystal orders would depend on its anisotropy and on quantum fluctuations, which are left out.", "The remaining notes are on the crystal's structure and ground state.", "The crystal's relaxation began in space group P2_1/m with 20 atoms in the primitive cell, and ended within 0.03 Å of the higher symmetry of space group Cmcm.", "The magnetic order is undecided, since the lowest states are too close to rank with confidence.", "The gap depends on the order: in r²SCAN+U and on the same k-points, another state, with a net moment of 5.0 μB per formula unit, has a gap that is 0.20 eV narrower.", "The ground state's band edges weren't searched for again with spin–orbit coupling, so its gap with that may be too wide."]}, "run_times": {"this_property": ["r²SCAN+U single point, 10 runs (40 atoms, spin-polarised): from 11 s (20 k-points) to 23 s (24 k-points) on 16 vCPUs (AMD EPYC), summing to 2.7 min.", "r²SCAN+U single point, 5 runs (spin-polarised): from 15 s (20 atoms, 45 k-points) to 2.1 min (40 atoms, 20 k-points) on 4 vCPUs, summing to 4.4 min.", "UppASD, classical Heisenberg Monte Carlo temperature scan with the model's ground state (4 spins and 32 couplings per cell, supercells of some thousands of spins): 4.3 min on 16 vCPUs (Intel Xeon).", "Together these used 2.2 vCPU-hours."]}}